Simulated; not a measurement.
{"formula": "KAuF6", "space_group": "R-3m", "property": "refractive index and optical absorption", "method": {"name": "r²SCAN by independent particles, moved to HSE06's gap, without excitons, local fields, phonons or spin–orbit coupling", "program": "dft", "known_error": "In our tests on 54 crystals with direct gaps over 1.2 eV, it missed the refractive index measured below the gap by 3% on average, while Abbe numbers were about a quarter too high, and absorption near the edge was often only half the measured."}, "notes": ["If p, d or f levels of Au form a band edge, spin–orbit coupling mixes them, which can brighten a weak or forbidden transition, though not one that parity forbids.", "If this gap lies between the filled and the empty d levels of Au, excitations within that shell can absorb light far below it.", "The onsets share the error of HSE06's gap. In our one test on a compound with trivalent Cu, Ag or Au, the mixed-valent AgO, HSE06's gap was a few tenths of an eV narrower than the measured one, though it often overstates other metals' gaps between d levels.", "Coordinates of k are in the reciprocal axes of the conventional cell.", "The remaining notes are on the crystal's structure and ground state.", "A real form can lie above another if it is made at high pressure or temperature. DFT can also misrank two forms, as r²SCAN puts rutile above anatase, and hcp Co above bcc.", "In our tests on compounds of Rh, Ir, Pd, Pt or Au with oxygen or a halogen, the gap in r²SCAN was typically 30 to 50% narrower than HSE06's, which may itself be too wide."], "caution": "Some of these results are doubtful; see the notes after them.", "structure": {"cell": {"a": 7.596, "c": 7.254}, "sites": [["K", "3a", 0, 0, 0], ["Au", "3b", 0, 0, 0.5], ["F", "18h", 0.1157, 0.8843, 0.659]], "relaxed_in": "r²SCAN", "starting_structure": "a measured one from the Crystallography Open Database"}, "values": {"refractive_index_at_long_wavelengths": 1.68, "electronic_permittivity": 2.84, "refractive_index_at_589_nm": 1.72, "refractive_index_at_589_nm_by_polarisation": {"across c": 1.7, "along c": 1.75}, "birefringence_at_long_wavelengths": 0.049, "birefringence_at_589_nm": 0.053, "abbe_number": 28, "onset_of_direct_absorption_at_1_per_μm_eV": 4.65, "onset_above_band_gap_eV": 0.3, "onset_of_direct_absorption_at_10_per_μm_eV": 5.64, "direct_absorption_at_589_nm_per_μm": 0, "efficiency_of_an_ideal_solar_cell_0.5_μm_thick_by_direct_absorption_percent": 0.0}, "ground_state": {"method": "r²SCAN", "program": "dft", "energy_above_hull_meV_per_atom": 6, "magnetic_order": "none"}, "notes_on_the_results": {"notes": ["Every transition is moved up by 1.65 eV, which makes the least direct gap 4.41 eV, as in HSE06. The band gap in HSE06 is 4.35 eV, and without phonons nothing is absorbed between the two.", "The transition across r²SCAN's least direct gap, at the zone-boundary point k = (0.5, 0.5, 0), is forbidden or nearly so: its Kane energy 2|p|²/m is under 0.01 eV. The first transition at that point whose mean Kane energy is 1 eV or more lies 1.82 eV higher.", "The polarisations' onsets lie close together: their spread, from where one reaches 1 per μm to where all do, is 0.04 eV.", "Up to 11 eV, the mean ε₂, smoothed, has peaks of 0.49 at 4.9 eV, 5.1 at 6.2 eV and 9.8 at 7.5 eV.", "Spin–orbit coupling, which is left out, narrows the least direct gap by 0.06 eV, and may move the onsets by as much.", "In hindsight, the test on AgO probably shows no error of HSE06's.", "The remaining notes are on the crystal's structure and ground state.", "The crystal lies 6 meV per atom above another structure of this formula, one from our own calculations in space group R-3."]}, "run_times": {"this_property": ["HSE06 single point with band energies (8 atoms, 5×5×5 k-mesh, bands at 3 k-points): 20 s on 16 vCPUs (AMD EPYC).", "r²SCAN single point with independent-particle optics, 2 runs (8 atoms, 175 k-points): 8 s (1 k-point for the optics, 14 empty bands) and 1.8 min (26 empty bands) on 4 vCPUs (AMD EPYC).", "Together these used 13 vCPU-minutes."]}}